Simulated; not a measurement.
{"formula": "Cu2O(SeO4)", "space_group": "C2/m", "property": "Bader charges", "method": {"name": "r²SCAN+U (U = 3 eV on Cu), with Bader's analysis of the density", "program": "our DFT code", "known_error": "In our tests on over 100 crystals, our DFT code's and VASP's mean charges of an element differed by 0.01 e in the median, and by about 0.3 e at most, in perchlorates, where our DFT code's match a calculation with all the electrons."}, "notes": ["A Bader charge is not an oxidation state: in a salt it's usually smaller, and in an alloy it also counts how the atoms share the space.", "Our own script averages the atoms' charges, and gives any maximum of the density on a bond between two like atoms of a non-metal or metalloid to those atoms.", "The remaining notes are on the crystal's structure and ground state.", "In our tests on ten oxides and oxychlorides of divalent Cu, the gap in r²SCAN with a U missed measured ones by 0.4 eV on average, and was from 1.0 too narrow to 0.4 too wide.", "r²SCAN+U can choose the wrong magnetic order, or give one to a crystal that really has none."], "caution": "The crystal's structure or ground state is in some doubt; see the notes after the results.", "values": {"mean_charges_e": {"Cu": 1.28, "Se": 2.97, "O": -1.11}, "mean_basin_volumes_Å3": {"Cu": 10.1, "Se": 8.2, "O": 14.4}}, "structure": {"cell": {"a": 9.475, "b": 6.396, "c": 7.856, "beta": 121.6}, "sites": [["Cu", "4e", 0.25, 0.25, 0], ["Cu", "4i", 0.0637, 0, 0.2088], ["Se", "4i", 0.3998, 0, 0.6835], ["O", "4i", 0.1527, 0, 0.0258], ["O", "4i", 0.286, 0, 0.4394], ["O", "4i", 0.2986, 0, 0.7992], ["O", "8j", 0.0213, 0.2895, 0.7471]], "relaxed_in": "r²SCAN+U (U = 3 eV on Cu)", "starting_structure": "a calculated one from the Open Quantum Materials Database"}, "ground_state": {"method": "r²SCAN+U", "program": "our DFT code", "energy_above_hull_meV_per_atom": 11, "magnetic_order": "antiferromagnetic"}, "notes_on_the_results": {"notes": ["The remaining notes are on the crystal's structure and ground state.", "In rougher runs, whose k-points may differ, another magnetic order has nearly the lowest one's energy, and a gap in r²SCAN+U that is about 0.4 eV narrower.", "In its magnetic order, a distortion shifts atoms by up to 0.01 Å, which is averaged out in the structure that is given."]}, "run_times": {"this_property": ["Our DFT code, r²SCAN+U single point with Bader charges (32 atoms, 96 k-points, spin-polarised): 93 s on 16 vCPUs (AMD EPYC)."]}}